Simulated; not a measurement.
{"formula": "V2IBr3", "space_group": "C2/m", "property": "relaxed structure and formation energy", "method": {"name": "r²SCAN+U+rVV10 (U = 1 eV on V)", "program": "dft", "known_error": "On oxides and halides with a U in our tests, it missed measured formation enthalpies by 0.03 eV per atom and volumes by 2% on average. Its competing phases and elements may have used any of our builds. Put on one zero, their energies agreed within 0.13 meV per atom in nine of ten, but about one magnetic run in fifty ended in another state."}, "notes": ["A learned potential took the relaxation's first steps, and DFT finished it. No distortion of lower symmetry was looked for, except any that an order of spins or orbitals brings, so the crystal may be unstable against one.", "The values with spin–orbit coupling rest on a further run, with no atom moved and the spins started along c. All the others leave it out.", "The hull is built from a list of measured and predicted phases of these elements, in the same method. Most of those were relaxed by a learned potential and then loosely by DFT, which in a few left the potential's cell as it was.", "The energies of the metals with a U, and of O₂, F₂ and Cl₂, each have a shift that is fitted to measured formation enthalpies.", "A label such as V1 counts that element's sites, in the structure's order.", "The formation energy is relative to V's fitted energy, solid I₂ and solid Br₂.", "Our list of phases has no other structure of this formula, so none was compared.", "In our tests on five chlorides and bromides, the gap in r²SCAN with a U was up to 1.5 eV too narrow.", "r²SCAN+U+rVV10 can choose the wrong magnetic order, or give one to a crystal that really has none."], "structure": {"cell": {"a": 16.692, "b": 3.892, "c": 13.172, "beta": 128.52}, "sites": [["V", "4i", 0.248, 0, 0.1227], ["V", "4i", 0.2507, 0, 0.6225], ["I", "4i", 0.1173, 0, 0.1906], ["Br", "4i", 0.1398, 0, 0.7053], ["Br", "4i", 0.3644, 0, 0.544], ["Br", "4i", 0.3632, 0, 0.0497]], "relaxed_in": "r²SCAN+U+rVV10 (U = 1 eV on V)", "before_relaxation": {"source": "a guess, made by putting other elements into another crystal's structure, and relaxing or resizing it with learned potentials", "space_group": "C2/m", "cell": {"a": 18.912, "b": 3.905, "c": 13.51, "beta": 124.81}, "sites": [["V", "4i", 0.2423, 0, 0.1167], ["V", "4i", 0.257, 0, 0.6286], ["I", "4i", 0.1326, 0, 0.199], ["Br", "4i", 0.1683, 0, 0.7257], ["Br", "4i", 0.3401, 0, 0.5231], ["Br", "4i", 0.3453, 0, 0.0422]]}}, "values": {"formation_energy_eV_per_atom": -1.086, "energy_above_hull_meV_per_atom": 14, "band_gap_eV": 2.87, "gap_is_direct": false, "least_direct_gap_eV": 2.98, "density_g_per_cm3": 4.65, "volume_Å3_per_atom": 27.9, "magnetic_order": "antiferromagnetic", "kind_of_order_is_decided_in_this_method": true, "net_moment_μB_per_formula_unit": 0.0, "formation_energy_with_spin_orbit_eV_per_atom": -1.078, "band_gap_with_spin_orbit_eV": 2.87, "dimensions_of_bonding": 2, "is_polar": false, "nearest_neighbours_Å": {"V–Br": 2.63, "V–I": 2.82}, "neighbours": {"V1": "5 Br (1 at 2.63 and 4 at 2.67 Å) and 1 I at 2.83 Å [VBr₅I octahedron, angles 87 to 94°]", "V2": "4 Br (2 at 2.65 and 2 at 2.67 Å) and 2 I at 2.82 Å [VBr₄I₂ octahedron, angles 87 to 94°]", "I": "3 V (2 at 2.82 and 1 at 2.83 Å)", "Br1": "3 V at 2.67 Å", "Br2": "3 V (2 at 2.65 and 1 at 2.67 Å)", "Br3": "3 V (1 at 2.63 and 2 at 2.67 Å)"}, "shortest_distances_of_other_pairs_Å": {"V–V": 3.76}, "lowest_mixture_of_other_formulas": [{"formula": "VBr2", "space_group": "P-3m1", "share_of_atoms": 0.75, "formation_energy_eV_per_atom": -1.209, "structure_is_from": "the Materials Project"}, {"formula": "VI2", "space_group": "P-3m1", "share_of_atoms": 0.25, "formation_energy_eV_per_atom": -0.774, "structure_is_from": "the Materials Project"}], "energy_above_that_mixture_meV_per_atom": 14}, "notes_on_the_results": {"notes": ["Through its 1 I and 5 Br, V1 shares edges with 6 V. Through its 2 I and 4 Br, V2 shares edges with 6 V.", "The strongest bonds, judged by their lengths, form layers, and the shortest contact between those is I–Br at 3.93 Å.", "Occupations of the d shells' natural orbitals, out of 1 for each spin, with U = 1 eV on V: V1, majority 0.99 × 3, 0.19, 0.16 and minority 0.14, 0.13, 0.03 × 3; V2, majority 0.99 × 3, 0.19, 0.17 and minority 0.14, 0.13, 0.03 × 3.", "The band gap is indirect, from Γ to a point near k = (1, 0.21, −0.5). The least direct gap lies at a point near k = (0.67, 0, −0.08). Here k is in the reciprocal axes of the conventional cell."]}, "run_times": {"relaxation_and_ground_state": ["The learned potential PET-OMat, first guess at the structure, which DFT may not use (12 atoms): 7 s on 4 vCPUs (Intel Xeon).", "r²SCAN+U+rVV10 single point, 9 runs (12 atoms): from 11 s (36 k-points, light settings) to 41 s (36 k-points, spin-polarised, light settings) on 4 vCPUs (Intel Xeon), summing to 4.3 min.", "r²SCAN+U+rVV10 single point, 27 runs (spin-polarised, light settings): from 4 s (12 atoms, 48 k-points) to 41 s (24 atoms, 48 k-points) on 16 vCPUs, summing to 5.5 min.", "r²SCAN+U+rVV10 relaxation, 7 runs (12 atoms, spin-polarised): from 7 s (36 k-points, 2 steps) to 33 s (120 k-points, 2 steps) on 16 vCPUs, summing to 2.1 min.", "r²SCAN+U+rVV10 single point with band energies, 4 runs (12 atoms, spin-polarised): from 11 s (20 k-points, bands at 12 k-points) to 51 s (120 k-points, bands at 26 k-points) on 16 vCPUs (Intel Xeon), summing to 2.2 min.", "r²SCAN+U+rVV10+SOC single point with band energies (12 atoms, 20 k-points, bands at 12 k-points): 45 s on 16 vCPUs (Intel Xeon).", "Together these used 3.1 vCPU-hours."]}}